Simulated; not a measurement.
{"formula": "YFe3Al9", "space_group": "C2/m", "property": "magnetic ground state among collinear orders", "method": {"name": "r²SCAN", "program": "dft", "known_error": "On metals of V to Ni other than oxides and halides in our tests, it told rightly whether a magnet has a net moment or is an antiferromagnet in 82 of 96, made strong magnets' net moments 14% too large on average, and gave moments to 13 of 22 that have no magnetic order. Its competing phases and elements may have used any of our builds. Put on one zero, their energies agreed within 0.13 meV per atom in nine of ten, but about one magnetic run in fifty ended in another state."}, "notes": ["The moments are spins alone, and a site's is that within a sphere whose radius is about 0.4 of its atom's shortest bond.", "A label such as Fe1 counts that element's sites, in the structure's order.", "Moments that are too large can reverse the polarisation's sign, as they do in iron.", "In our tests r²SCAN made most magnetic metals' net moments too large, a few by over half. A weak moment can be several times too large, and even a large one may not be real."], "caution": "Some of these results are doubtful; see the notes after them.", "structure": {"cell": {"a": 5.028, "b": 12.497, "c": 6.682, "beta": 111.28}, "sites": [["Y", "2a", 0, 0, 0], ["Fe", "2d", 0, 0.5, 0.5], ["Fe", "4e", 0.25, 0.25, 0], ["Al", "2c", 0, 0, 0.5], ["Al", "8j", 0.0968, 0.3879, 0.2147], ["Al", "8j", 0.1771, 0.1769, 0.3386]], "relaxed_in": "r²SCAN", "starting_structure": "a calculated one from the Materials Project"}, "values": {"magnetic_order": "ferromagnetic", "kind_of_order_is_decided_in_this_method": true, "net_moment_μB_per_formula_unit": 4.78, "magnetisation_T": 0.28, "site_moments_μB": {"Y": -0.09, "Fe1": 1.62, "Fe2": 2.05, "Al2": -0.05, "Al3": -0.04}, "spin_polarisation_at_fermi_level_percent": -21, "list_of_orders": [{"order": "parallel spins", "energy_meV_per_magnetic_atom": 0}, {"order": "spins opposed in none of the Fe2–Fe2 pairs at 2.51 Å, 1/4 of the Fe1–Fe2 pairs at 4.41 Å and half of the Fe2–Fe2 pairs at 6.23 Å", "energy_meV_per_magnetic_atom": 15.2}, {"order": "spins opposed in none of the Fe2–Fe2 pairs at 2.51 Å, half of the Fe1–Fe2 pairs at 4.41 Å and all of the Fe2–Fe2 pairs at 6.23 Å", "energy_meV_per_magnetic_atom": 28}, {"order": "spins opposed in all of the Fe2–Fe2 pairs at 2.51 Å, all of the Fe1–Fe2 pairs at 4.41 Å and none of the Fe2–Fe2 pairs at 6.23 Å", "energy_meV_per_magnetic_atom": 202}]}, "ground_state": {"method": "r²SCAN", "program": "dft", "energy_above_hull_meV_per_atom": 0}, "notes_on_the_results": {"notes": ["By their coarse meshes of k-points, the list's energies can be several meV off.", "The polarisation is averaged over about 0.1 eV, and is negative since it favours the minority spin.", "This is the lowest state found from 19 collinear starts. The list's distances and energies, per Fe, are from rougher runs with fewer k-points, on the structure relaxed from parallel spins. With the two compared states relaxed and with the full k-points, the best other state of short period (spins opposed in none of the Fe2–Fe2 pairs at 2.51 Å, half of Fe1–Fe2 at 4.41 Å and all of Fe2–Fe2 at 6.23 Å) lies 27 meV per Fe higher. An order that turns over less often, as with two layers up and two down, or unevenly, as with one spin in four, lies closer to parallel spins, at +15.3 meV per Fe with the full k-points, but isn't counted as the best other state. The list leaves out further states, from +35 up."]}}